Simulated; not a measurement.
{"formula": "Li", "space_group": "Im-3m", "property": "the elastic constants, and the bulk, shear and Young's moduli", "method": {"name": "small strains, starting from the crystal as relaxed in rev-vdW-DF2", "program": "VASP 6.6.1", "run_in": "rev-vdW-DF2", "as_run": ["VASP strained the relaxed crystal, in rev-vdW-DF2."], "in_general": "The cell is strained slightly along each independent direction, its atoms are relaxed, and the elastic constants are read from the stresses, in the ground state's own method and magnetic order. The moduli are Hill's means for a dense polycrystal at 0 K. They say how a perfect crystal gives at first, and nothing of when it yields or breaks. Our DFT code, VASP or ABINIT gives the forces and stresses, and our own scripts fit the constants to them. Outside our DFT code they also relax the atoms, and they correct VASP's stress for its cutoff."}, "notes": ["VASP strained the relaxed crystal, in rev-vdW-DF2."], "caution": "Some of these results are doubtful; see the notes after them.", "structure": {"cell": {"a": 3.43}, "sites": [["Li", "2a", 0, 0, 0]], "relaxed_in": "rev-vdW-DF2", "starting_structure": "a measured one from the Crystallography Open Database"}, "values": {"bulk_modulus_in_GPa": 14, "shear_modulus_in_GPa": 4.4, "Young's_modulus_in_GPa": 12}, "notes_on_the_results": {"notes": ["Elastic constants in GPa (atoms relaxed under strains of about 2%): C₁₁ = 14.7, C₁₂ = 13.2, C₄₄ = 11.3.", "A polycrystal, by Hill's mean: bulk modulus 13.7 GPa, shear modulus 4.4 GPa, Young's modulus 11.9 GPa, Poisson's ratio 0.36. The crystal is so anisotropic that the mean is only a rough guide, since Reuss's and Voigt's bounds put the shear modulus between 1.7 and 7.1 GPa."]}, "run_times": {"this_calculation": ["The learned potential PET-OMat, finite-difference Hessian to precondition DFT's relaxation, 2 runs (1 atom): 1 s each on 4 vCPUs (AMD EPYC).", "VASP, rev-vdW-DF2 relaxation in a fixed cell for the elastic constants, 2 runs (1 atom, 27×27×27 k-mesh, 1 step): 70 to 75 s each on 4 vCPUs (AMD EPYC).", "Together these used 9.8 vCPU-minutes."]}}